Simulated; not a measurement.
{"formula": "Cs3AuCl2", "space_group": "Immm", "property": "electric field gradients and quadrupole couplings", "method": {"name": "r²SCAN+rVV10", "program": "dft", "known_error": "These runs use's own PAW data, which differ from the ground state's."}, "notes": ["The gradients are for atoms at rest. Vzz is the tensor's principal value of largest size. A coupling is the size of eQVzz/h, for the isotope's tabulated quadrupole moment Q (Stone, IAEA, INDC(NDS)-0833, 2021). A site's number counts its element's sites in the structure's order.", "Spin–orbit coupling is left out, which can move the gradients at and beside Au. In our tests it moved some heavy elements' by next to nothing, and Bi's in Bi₂Se₃ by over half.", "The remaining notes are on the crystal's structure and ground state.", "In our tests on compounds of Rh, Ir, Pd, Pt or Au with oxygen or a halogen, the gap in r²SCAN+rVV10 was typically 30 to 50% narrower than HSE06's, which may itself be too wide.", "With spin–orbit coupling a gap in r²SCAN+rVV10 is usually too narrow, so it needn't be nearer the real one than the gap without."], "values": {"sites": {"Cs1": {"Vzz_1e21_V_per_m2": 3.11, "asymmetry": 0.25, "isotope": "133Cs", "quadrupole_coupling_size_MHz": 0.258, "highest_NQR_line_MHz": 0.055}, "Cs2": {"Vzz_1e21_V_per_m2": -0.92, "asymmetry": 0.77, "isotope": "133Cs", "quadrupole_coupling_size_MHz": 0.077, "highest_NQR_line_MHz": 0.015}, "Au": {"Vzz_1e21_V_per_m2": 0.84, "asymmetry": 0.5, "Vzz_axis": "along c", "isotope": "197Au", "quadrupole_coupling_size_MHz": 11.1, "highest_NQR_line_MHz": 5.77}, "Cl": {"Vzz_1e21_V_per_m2": 0.152, "asymmetry": 0.56, "isotope": "35Cl", "quadrupole_coupling_size_MHz": 0.299, "highest_NQR_line_MHz": 0.157}}}, "structure": {"cell": {"a": 4.922, "b": 6.987, "c": 14.907}, "sites": [["Cs", "2a", 0, 0, 0], ["Cs", "4i", 0, 0, 0.3263], ["Au", "2d", 0.5, 0, 0.5], ["Cl", "4j", 0.5, 0, 0.1649]], "relaxed_in": "r²SCAN+rVV10", "starting_structure": "a calculated one from the Alexandria database"}, "ground_state": {"method": "r²SCAN+rVV10", "program": "dft", "energy_above_hull_meV_per_atom": 65, "magnetic_order": "none"}, "notes_on_the_results": {"notes": ["By Löwdin's projections in the DFT code, Au's d orbitals hold 9.82 electrons, and dxy + dx²−y² − (dxz + dyz)/2 − dz² is 0.00, with z along the axis of Vzz. These counts move charge from anions to cations, so they compare only between sites with like neighbours, and to about 0.03 electron. A positive imbalance makes Vzz more positive, but uneven p orbitals, which aren't counted, often outweigh it.", "The gradient at Au is less sure than the known error says. Those of linear gold(I) were 11 to 38% too small, and those of square-planar gold(III) up to 1.9 mm/s off, most of all where the measured one is near zero."]}, "run_times": {"this_property": ["r²SCAN+rVV10 single point with electric field gradients (6 atoms, 144 k-points): 24 s on 4 vCPUs (Intel Xeon).", "r²SCAN+rVV10 single point (6 atoms, 144 k-points): 30 s on 4 vCPUs (Intel Xeon).", "Together these used 3.6 vCPU-minutes."]}}